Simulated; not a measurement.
{"formula": "Pd2PtZn9", "space_group": "P-1", "property": "electric field gradients and quadrupole couplings", "method": {"name": "r²SCAN", "program": "our DFT code", "known_error": "These runs use's own PAW data, which differ from the ground state's."}, "notes": ["The gradients are for atoms at rest. Vzz is the tensor's principal value of largest size. A coupling is the size of eQVzz/h, for the isotope's tabulated quadrupole moment Q (Stone, IAEA, INDC(NDS)-0833, 2021). A site's number counts its element's sites in the structure's order.", "Spin–orbit coupling is left out, which can move the gradients at and beside Pt. In our tests it moved some heavy elements' by next to nothing, and Bi's in Bi₂Se₃ by over half.", "We haven't compared a gradient at Pt with measurement, so the known error doesn't cover it."], "caution": "Some of these results are doubtful; see the notes after them.", "values": {"sites": {"Pd": {"Vzz_1e21_V_per_m2": 2.58, "asymmetry": 0.84, "isotope": "105Pd", "quadrupole_coupling_size_MHz": 41.1, "highest_NQR_line_MHz": 11.2}, "Pt": {"Vzz_1e21_V_per_m2": -8.85, "asymmetry": 0.88, "Vzz_axis": "at 29° to its shortest bond (to Zn)"}, "Zn1": {"Vzz_1e21_V_per_m2": 7.1, "asymmetry": 0.86, "isotope": "67Zn", "quadrupole_coupling_size_MHz": 20.9, "highest_NQR_line_MHz": 5.66}, "Zn2": {"Vzz_1e21_V_per_m2": 3.41, "asymmetry": 0.24, "isotope": "67Zn", "quadrupole_coupling_size_MHz": 10.0, "highest_NQR_line_MHz": 2.98}, "Zn3": {"Vzz_1e21_V_per_m2": 3.04, "asymmetry": 0.8, "isotope": "67Zn", "quadrupole_coupling_size_MHz": 8.97, "highest_NQR_line_MHz": 2.45}, "Zn4": {"Vzz_1e21_V_per_m2": -2.84, "asymmetry": 0.61, "isotope": "67Zn", "quadrupole_coupling_size_MHz": 8.38, "highest_NQR_line_MHz": 2.37}, "Zn5": {"Vzz_1e21_V_per_m2": 3.65, "asymmetry": 0.95, "isotope": "67Zn", "quadrupole_coupling_size_MHz": 10.8, "highest_NQR_line_MHz": 2.87}}}, "structure": {"cell": {"a": 4.684, "b": 5.165, "c": 7.242, "alpha": 103.71, "beta": 90.22, "gamma": 91.61}, "sites": [["Pd", "2i", 0.4433, 0.5892, 0.8188], ["Pt", "1a", 0, 0, 0], ["Zn", "1c", 0, 0.5, 0], ["Zn", "2i", 0.066, 0.3321, 0.3328], ["Zn", "2i", 0.083, 0.1636, 0.6641], ["Zn", "2i", 0.4129, 0.7477, 0.4955], ["Zn", "2i", 0.4649, 0.9041, 0.161]], "relaxed_in": "r²SCAN", "starting_structure": "a calculated one from the Alexandria database"}, "ground_state": {"method": "r²SCAN", "program": "our DFT code", "energy_above_hull_meV_per_atom": 65, "magnetic_order": "none"}, "notes_on_the_results": {"notes": ["By Löwdin's projections in our DFT code, Pt's d orbitals hold 9.37 electrons, and dxy + dx²−y² − (dxz + dyz)/2 − dz² is +0.04, with z along the axis of Vzz. These counts move charge from anions to cations, so they compare only between sites with like neighbours, and to about 0.03 electron. A positive imbalance makes Vzz more positive, but uneven p orbitals, which aren't counted, often outweigh it.", "The gradient at Pd and Pt is what is left of large parts that cancel. In our repeats of gradients over 0.3 × 10²¹ V/m² that passed our other checks, our DFT code's and VASP's sizes differed by over a quarter at 3 of 36 sites of Pd.", "At Pd, Zn1, Zn2, Zn3, Zn4 and Zn5, a coarser mesh of k-points may change the gradient by up to a quarter, or by 0.04 × 10²¹ V/m² where it is small.", "Where the asymmetry is near 1, Vzz's sign and axis say little."]}, "run_times": {"this_property": ["Our DFT code, r²SCAN single point with electric field gradients (12 atoms, 1,120 k-points): 63 s on 16 vCPUs (Intel Xeon).", "Our DFT code, r²SCAN single point with electric field gradients on a coarser k-mesh as a check (12 atoms, 528 k-points): 52 s on 4 vCPUs (Intel Xeon).", "Our DFT code, r²SCAN single point (12 atoms, 528 k-points): 34 s on 16 vCPUs (AMD EPYC).", "Together these used 29 vCPU-minutes."]}}